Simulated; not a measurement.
{"formula": "MgIn2SnAs4", "space_group": "I-42m", "property": "point defect", "of": {"defect": "In vacancy"}, "method": {"name": "r²SCAN+rVV10 supercell at one k-point, searched from several starting structures in PBEsol, corrected for its size, and set against HSE06's band edges", "program": "VASP 6.6.1, with our DFT code for the band edges and the permittivity, and pydefect 0.10.1 for the correction", "known_error": "This sort of defect wasn't checked systematically, but donors' levels deeper than 0.1 eV were 0.4 eV from measured ones on average, and anion vacancies' 0.6 eV; formation energies were 0.5 eV off for Schottky and Frenkel pairs, nearly all in halides, and a like calculation of neutral oxygen vacancies was 0.8 eV off."}, "notes": ["Charges from +1 to −3 were calculated, in a supercell of 48 atoms whose images lie 11.3 Å apart. There, at one mean-value k-point, away from Γ, VASP relaxed 28 defect structures with PBEsol, and then, with r²SCAN+rVV10, the best at each charge that the defect held. A relaxation stops, often at its first step in the second functional, once it is predicted to gain under 4 meV more in the first or 8 meV in the second, and that gain is counted. One that runs out of steps may have up to 50 meV left. The size correction (after Kumagai and Oba) uses a static permittivity of 13.5 to 13.7 by axis.", "At a charge of −1 or above, the vacancy's holes can bond the anions around it in many ways. So further starting structures brought those anions together, or moved one towards the empty site. The most promising new structures, if any, were also relaxed in r²SCAN+rVV10, and count where it finds them clearly lower. A still lower one isn't ruled out."], "caution": "Some of these results are doubtful; see the notes after them.", "values": {"host_band_gap_eV": 0.92, "stable_charges": null, "transition_levels": [{"charges": "+1/0", "above_valence_band_eV": null, "below_conduction_band_eV": null}, {"charges": "0/-3", "above_valence_band_eV": null, "below_conduction_band_eV": null}], "formation_energy_with_fermi_level_at_valence_band_top_eV": {"+1": 1.7, "0": 2.52, "-1": 3.38, "-2": null, "-3": 4.99}, "formation_energy_with_fermi_level_in_mid_gap_eV": 2.16, "growth_for_these_energies": {"favours_the_defect": "most", "chemical_potentials_from_elements_at_0_K_eV": {"In": -0.69}, "in_equilibrium_with": ["solid MgSnAs₂ from the Materials Project", "solid MgAs₄ from the Materials Project", "solid SnAs₃ (structure by analogy)"]}, "opposite_growth": {"chemical_potentials_from_elements_at_0_K_eV": {"In": -0.49}, "in_equilibrium_with": ["elemental Sn", "solid InAs from the Materials Project", "solid Mg₃As₂ from the Materials Project"], "adds_to_formation_energy_eV": 0.21}, "unpaired_electrons": {"+1": 0, "0": 1, "-3": null}}, "structure": {"cell": {"a": 6.075, "c": 12.02}, "sites": [["Mg", "2a", 0, 0, 0], ["In", "4d", 0, 0.5, 0.25], ["Sn", "2b", 0, 0, 0.5], ["As", "8i", 0.2493, 0.2493, 0.1229]], "relaxed_in": "r²SCAN+rVV10", "starting_structure": "a calculated one, made by putting other elements into a structure from the Materials Project or the Crystallography Open Database and relaxing it with the learned potential PET-OMat"}, "ground_state": {"method": "r²SCAN+rVV10", "program": "our DFT code", "energy_above_hull_meV_per_atom": 0, "magnetic_order": "none"}, "notes_on_the_results": {"notes": ["Aligned by the mean electrostatic potential, HSE06's valence-band top lies 0.16 eV below r²SCAN+rVV10's, and its conduction-band bottom 0.13 eV above r²SCAN+rVV10's, whose gap is 0.63 eV with the supercell's settings. These values leave out spin–orbit coupling, which narrows the ground state's gap by 0.10 eV. Unless it is said below, a deep level stays put while those edges move, so its depth changes by that edge's shift.", "At a charge of −3, its 4 nearest As (at first 2.64 Å away) move about 0.4 Å inwards. At a charge of 0, with one unpaired electron and 42% of the atoms' spin on one In and one Sn, one As atom nearby moves 2.6 Å, into the empty site, and then has 3 As at 2.51 Å. At a charge of +1, one As atom nearby moves 2.6 Å, into the empty site, and then has 3 As at 2.50 Å.", "With the Fermi level at the conduction-band bottom, Mg on In's site and a distant vacancy of Mg together cost 0.9 eV less, so there this vacancy may turn into such a pair. With the Fermi level at the valence-band top, Sn on In's site and a distant vacancy of Sn together cost 0.7 eV less, so there this vacancy may turn into such a pair.", "The size correction reaches 1.8 eV, so the energy at a charge of −3 is less sure. At a charge of 0 and +1 it has in effect become As on In's site beside a vacancy of As. No barrier to that change was calculated, so a plain vacancy may persist, with other levels. Only the nearest neighbours are listed, so longer bonds may be left out.", "The charge 0 is stable by only 0.01 eV, which is within this method's error, so it may not be stable at all.", "Separate calculations, on this crystal or similar ones, suggest that, at a charge of −2 or −3, the vacancy may have a lower structure than this search found, in which an atom of another element has left its own site for the empty one. So the values that this is estimated to change most aren't given, and others may be off by some tenths of an eV. The other values and notes are for the structures that were found, which may persist behind a barrier that wasn't calculated.", "The remaining notes are on the crystal's structure and ground state.", "At its size, the gap in r²SCAN+rVV10 is typically 20 to 40% too narrow, by our tests, and can be under half the real one."]}, "run_times": {"this_property": ["Our DFT code, r²SCAN single point, 2 runs (8 atoms): 7 s (75 k-points) and 7 s (200 k-points) on 4 vCPUs.", "Our DFT code, r²SCAN single point with band energies, 3 runs (8 atoms): from 8 s (5×5×5 k-mesh, bands at 3 k-points) to 20 s (5×5×5 k-mesh, bands at 70 k-points) on 4 vCPUs, summing to 36 s.", "Our DFT code, HSE06 single point (8 atoms, 75 k-points): 20 s on 16 vCPUs (AMD EPYC).", "Our DFT code, r²SCAN DFPT Γ-point phonons, permittivity and Born charges with their ground state (8 atoms, 200 k-points, further k-points of its own for the field's response): 6 s on one H100 GPU.", "pydefect, finite-size charge corrections, 32 runs: 1 to 3 s each on 4 vCPUs, summing to 74 s.", "Its runs, timed or not, include those on the perfect crystal, and any on an element, but not those behind its hull of competing phases."]}}